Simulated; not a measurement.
{"formula": "C14H9N3O3", "space_group": "P2_1", "property": "spin–orbit splittings at the band edges", "method": {"name": "r²SCAN with spin–orbit coupling", "program": "dft", "known_error": "In our tests on 11 semiconductors with no atom heavier than tellurium, r²SCAN's split-off energies were typically 5% under the measured ones (in Carrier and Wei, arXiv:cond-mat/0403409), while its gaps are usually too narrow, and its spin splittings have had only one test against measurement (Sakano et al., arXiv:1205.3005)."}, "notes": ["The bands, and so the gap, were made self-consistent with spin–orbit coupling, with no atom moved.", "Coordinates of k are in the reciprocal axes of the conventional cell.", "The remaining notes are on the crystal's structure and ground state.", "In a crystal of molecules, the gap in r²SCAN+rVV10 was typically 35 to 45% narrower than by G₀W₀ in our tests."], "structure": {"cell": {"a": 5.874, "b": 5.417, "c": 17.93, "beta": 93.38}, "sites": [["C", "2a", 0.0288, -0.0058, 0.4116], ["C", "2a", 0.0514, 0.1642, 0.3555], ["C", "2a", 0.0729, 0.9872, 0.1712], ["C", "2a", 0.0778, 0.1114, 0.8857], ["C", "2a", 0.0884, 0.302, 0.8341], ["C", "2a", 0.1028, 0.6038, 0.0676], ["C", "2a", 0.1209, 0.8404, 0.6602], ["C", "2a", 0.1624, 0.5, 0.5445], ["C", "2a", 0.2529, 0.9698, 0.1247], ["C", "2a", 0.2701, 0.1534, 0.7303], ["C", "2a", 0.2726, 0.782, 0.0729], ["C", "2a", 0.3144, 0.8463, 0.6159], ["C", "2a", 0.3309, 0.6738, 0.5577], ["C", "2a", 0.4628, 0.1657, 0.6858], ["H", "2a", 0.0592, 0.1405, 0.2093], ["H", "2a", 0.1125, 0.4564, 0.027], ["H", "2a", 0.1597, 0.8556, 0.4227], ["H", "2a", 0.2011, 0.1695, 0.3231], ["H", "2a", 0.1747, 0.3685, 0.4994], ["H", "2a", 0.2086, 0.9703, 0.8885], ["H", "2a", 0.4165, 0.7763, 0.0382], ["H", "2a", 0.4034, 0.7999, 0.3009], ["H", "2a", 0.4773, 0.6816, 0.5236], ["O", "2a", 0.27, 0.3164, 0.7881], ["O", "2a", 0.4325, 0.2982, 0.1849], ["O", "2a", 0.4258, 0.6581, 0.9155], ["N", "2a", 0.1022, 1.0006, 0.7181], ["N", "2a", 0.4314, 0.1552, 0.1321], ["N", "2a", 0.4836, 0.0163, 0.6297]], "relaxed_in": "r²SCAN+rVV10", "starting_structure": "a measured one from the Crystallography Open Database"}, "values": {"r²SCAN_gap_without_the_coupling_eV": 2.22, "r²SCAN_gap_with_the_coupling_eV": 2.22, "valence_top_at": "Γ", "conduction_bottom_at": "zone-boundary point k = (0.5, 0, 0)", "valence_spin_splitting_meV": 0, "valence_spin_splitting_coefficient_α_eV_Å": "under 0.05", "conduction_spin_splitting_meV": 0, "conduction_spin_splitting_coefficient_α_eV_Å": "under 0.05"}, "ground_state": {"method": "r²SCAN+rVV10", "program": "dft", "energy_above_hull_meV_per_atom": 372, "magnetic_order": "none"}, "notes_on_the_results": {"notes": ["Without the coupling, neither edge is a threefold level that lies clear of the other bands, so no split-off energy is given.", "Spins at the valence edge: the band's two branches lie within 1 meV of each other. Near Γ they have no splitting that is linear in k, or one with a coefficient under 0.05 eV Å.", "Spins at the conduction edge: the band's two branches lie within 1 meV of each other. Near the zone-boundary point k = (0.5, 0, 0) they have no splitting that is linear in k, or one with a coefficient under 0.05 eV Å."]}, "run_times": {"this_property": ["r²SCAN single point, 2 runs (58 atoms): 13 s (18 k-points) and 26 s (80 k-points) on 16 vCPUs (Intel Xeon).", "r²SCAN single point with band energies, 2 runs (58 atoms, 18 k-points): 25 s (bands at 37 k-points) and 33 s (bands at 54 k-points) on 16 vCPUs (Intel Xeon).", "r²SCAN+SOC single point with band energies (58 atoms, 18 k-points, with a search for the band edges over many further k-points): 2.7 min on 16 vCPUs (Intel Xeon).", "Together these used 70 vCPU-minutes."]}}